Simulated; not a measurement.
{"series": "ZnO with n Na on cation sites and n Y on cation sites, in a cell of 48 formula units, stress-free", "what_changes": "the number n", "about": "These values are gathered from the members' own records, and the series may have further members that aren't given here. A pair of members is compared in the methods that have both. The methods disagree on it if two put it in opposite orders, each by more than any stated margin, and it's otherwise too close to tell if one is within that margin. Signs are counted likewise. A percentage is null where the mean size is within the margin. Agreement between methods doesn't show that they're right.", "quantities": [{"quantity": "the rock salt phase's energy over the wurtzite phase's, in meV per formula unit", "methods_and_checks": ["DFT, from structures that the learned potential PET-MAD proposed. Each semilocal functional has its own relaxations, and any other method is a single point on those of r²SCAN+rVV10. Rock salt's cations are always quasi-random. The nearest checks against measurements follow, for r²SCAN+rVV10. The dopant's share past which rock salt is lower than wurtzite, against where it first appears in films: 33% off on 4 values (mark 25%). This missed our marks. It's 49% against 35 to 40% in AlScN, 37% against 58% in ZnMgO, and 19% against 30% in AlCrN."], "members": [{"member": "n = 0 (Zn48O48)", "r²SCAN+rVV10": 151.7, "r²SCAN": 205.9, "PBEsol": 224.2, "LDA": 216.7, "HSE06": 263.4, "RPA@r²SCAN": 161.8}, {"member": "n = 2 (Zn44Na2Y2O48)", "r²SCAN+rVV10": 101.1, "r²SCAN": 154.1, "PBEsol": 168.7, "LDA": 155.6, "HSE06": 210.3}, {"member": "n = 4 (Zn40Na4Y4O48)", "r²SCAN+rVV10": 44.1, "r²SCAN": 95.7, "PBEsol": 109.2, "LDA": 91.2, "HSE06": 149.4}, {"member": "n = 8 (Zn32Na8Y8O48)", "r²SCAN+rVV10": -36.5, "r²SCAN": 6.4, "PBEsol": 17.0, "LDA": -3.3, "HSE06": 50.2}, {"member": "n = 12 (Zn24Na12Y12O48)", "note": "No value, as the wurtzite phase stayed polar, but distorted past our own limit of 0.40 Å rms."}], "agreement": {"margin": 2.0, "all methods": {"on_each_member's_sign": {"agree": 3, "disagree": 1}, "on_each_pair's_order": {"agree": 6, "disagree": 0}}, "r²SCAN against r²SCAN+rVV10": {"on_each_member's_sign": {"agree": 3, "disagree": 1}, "on_each_pair's_order": {"agree": 6, "disagree": 0}, "mean_difference": 50.4, "mean_absolute_difference_as_percent_of_the_mean_size": 60.5, "mean_absolute_difference_in_changes_between_members_as_percent_of_their_mean_size": 5.7}, "PBEsol against r²SCAN+rVV10": {"on_each_member's_sign": {"agree": 3, "disagree": 1}, "on_each_pair's_order": {"agree": 6, "disagree": 0}, "mean_difference": 64.7, "mean_absolute_difference_as_percent_of_the_mean_size": 77.6, "mean_absolute_difference_in_changes_between_members_as_percent_of_their_mean_size": 9.6}, "LDA against r²SCAN+rVV10": {"on_each_member's_sign": {"agree": 4, "disagree": 0}, "on_each_pair's_order": {"agree": 6, "disagree": 0}, "mean_difference": 50.0, "mean_absolute_difference_as_percent_of_the_mean_size": 59.9, "mean_absolute_difference_in_changes_between_members_as_percent_of_their_mean_size": 16.5}, "HSE06 against r²SCAN+rVV10": {"on_each_member's_sign": {"agree": 3, "disagree": 1}, "on_each_pair's_order": {"agree": 6, "disagree": 0}, "mean_difference": 103.0, "mean_absolute_difference_as_percent_of_the_mean_size": 123.8, "mean_absolute_difference_in_changes_between_members_as_percent_of_their_mean_size": 12.7}}}, {"quantity": "the wurtzite phase's gap, in eV", "methods_and_checks": ["DFT, from structures that the learned potential PET-MAD proposed. Each semilocal functional has its own relaxations, and any other method is a single point on those of r²SCAN+rVV10. The gap counts a defect's level. The nearest checks against measurements follow. The HSE06 gap, against AlScN, AlBN, AlYN and ZnMgO films: 12% off on 13 values (mark 10%); the changes are 39% off; 7 of 8 go the right way. This missed our marks."], "members": [{"member": "n = 0 (Zn48O48)", "r²SCAN+rVV10": 1.21, "r²SCAN": 1.26, "PBEsol": 0.72, "LDA": 0.81, "HSE06": 2.57, "G₀W₀@r²SCAN": 3.09}, {"member": "n = 2 (Zn44Na2Y2O48)", "r²SCAN+rVV10": 1.33, "r²SCAN": 1.38, "PBEsol": 0.86, "LDA": 0.94, "HSE06": 2.65}, {"member": "n = 4 (Zn40Na4Y4O48)", "r²SCAN+rVV10": 1.34, "r²SCAN": 1.38, "PBEsol": 0.87, "LDA": 0.95, "HSE06": 2.62}, {"member": "n = 8 (Zn32Na8Y8O48)", "r²SCAN+rVV10": 1.47, "r²SCAN": 1.49, "PBEsol": 1.0, "LDA": 1.07, "HSE06": 2.67}, {"member": "n = 12 (Zn24Na12Y12O48)", "note": "No value, as the wurtzite phase stayed polar, but distorted past our own limit of 0.40 Å rms."}], "agreement": {"margin": 0.03, "all methods": {"on_each_member's_sign": {"agree": 4, "disagree": 0}, "on_each_pair's_order": {"agree": 4, "disagree": 0, "too_close_to_tell": 2}}, "r²SCAN against r²SCAN+rVV10": {"on_each_member's_sign": {"agree": 4, "disagree": 0}, "on_each_pair's_order": {"agree": 5, "disagree": 0, "too_close_to_tell": 1}, "mean_difference": 0.04, "mean_absolute_difference_as_percent_of_the_mean_size": 3.0, "mean_absolute_difference_in_changes_between_members_as_percent_of_their_mean_size": 12.7}, "PBEsol against r²SCAN+rVV10": {"on_each_member's_sign": {"agree": 4, "disagree": 0}, "on_each_pair's_order": {"agree": 5, "disagree": 0, "too_close_to_tell": 1}, "mean_difference": -0.475, "mean_absolute_difference_as_percent_of_the_mean_size": 35.5, "mean_absolute_difference_in_changes_between_members_as_percent_of_their_mean_size": 7.6}, "LDA against r²SCAN+rVV10": {"on_each_member's_sign": {"agree": 4, "disagree": 0}, "on_each_pair's_order": {"agree": 5, "disagree": 0, "too_close_to_tell": 1}, "mean_difference": -0.395, "mean_absolute_difference_as_percent_of_the_mean_size": 29.5, "mean_absolute_difference_in_changes_between_members_as_percent_of_their_mean_size": 5.1}, "HSE06 against r²SCAN+rVV10": {"on_each_member's_sign": {"agree": 4, "disagree": 0}, "on_each_pair's_order": {"agree": 4, "disagree": 0, "too_close_to_tell": 2}, "mean_difference": 1.29, "mean_absolute_difference_as_percent_of_the_mean_size": 96.4, "mean_absolute_difference_in_changes_between_members_as_percent_of_their_mean_size": 65.8}}}, {"quantity": "the barrier to uniform reversal by the layered hexagonal structure, in meV per formula unit", "methods_and_checks": ["DFT, from structures that the learned potential PET-MAD proposed. Each semilocal functional has its own relaxations, and any other method is a single point on those of r²SCAN+rVV10. A barrier is its top over the starting state, so it leaves out the larger climb from any lower structure on the way. Barriers have no measured values. The nearest checks against measurements follow, for r²SCAN+rVV10. The steepest slope of a uniform reversal's energy against its polarisation, in stress-free cells, against alloy films' coercive fields: 4.0 times as large on 9 values (mark 50%). This missed our marks. In clamped AlScN it's 6 times. Films switch by nuclei and moving walls. That slope's relative changes, against those of coercive fields: the changes are 39% off; 12 of 14 go the right way. This met our marks."], "members": [{"member": "n = 0 (Zn48O48)", "r²SCAN+rVV10": 107.6, "r²SCAN": 118.8, "PBEsol": 121.7, "LDA": 124.4, "HSE06": 131.2, "RPA@r²SCAN": 106.7}, {"member": "n = 2 (Zn44Na2Y2O48)", "r²SCAN+rVV10": 84.4, "r²SCAN": 95.2, "PBEsol": 97.5, "LDA": 97.7, "HSE06": 106.5}, {"member": "n = 4 (Zn40Na4Y4O48)", "r²SCAN+rVV10": 61.0, "r²SCAN": 71.2, "PBEsol": 73.8, "LDA": 71.6, "HSE06": 81.0}, {"member": "n = 8 (Zn32Na8Y8O48)", "r²SCAN+rVV10": 36.3, "r²SCAN": 44.3, "PBEsol": 44.9, "LDA": 42.6, "HSE06": 51.7}, {"member": "n = 12 (Zn24Na12Y12O48)", "note": "No value, as the wurtzite phase stayed polar, but distorted past our own limit of 0.40 Å rms."}], "agreement": {"margin": 2.0, "all methods": {"on_each_member's_sign": {"agree": 4, "disagree": 0}, "on_each_pair's_order": {"agree": 6, "disagree": 0}}, "r²SCAN against r²SCAN+rVV10": {"on_each_member's_sign": {"agree": 4, "disagree": 0}, "on_each_pair's_order": {"agree": 6, "disagree": 0}, "mean_difference": 10.1, "mean_absolute_difference_as_percent_of_the_mean_size": 13.9, "mean_absolute_difference_in_changes_between_members_as_percent_of_their_mean_size": 4.3}, "PBEsol against r²SCAN+rVV10": {"on_each_member's_sign": {"agree": 4, "disagree": 0}, "on_each_pair's_order": {"agree": 6, "disagree": 0}, "mean_difference": 12.2, "mean_absolute_difference_as_percent_of_the_mean_size": 16.8, "mean_absolute_difference_in_changes_between_members_as_percent_of_their_mean_size": 7.1}, "LDA against r²SCAN+rVV10": {"on_each_member's_sign": {"agree": 4, "disagree": 0}, "on_each_pair's_order": {"agree": 6, "disagree": 0}, "mean_difference": 11.8, "mean_absolute_difference_as_percent_of_the_mean_size": 16.2, "mean_absolute_difference_in_changes_between_members_as_percent_of_their_mean_size": 14.4}, "HSE06 against r²SCAN+rVV10": {"on_each_member's_sign": {"agree": 4, "disagree": 0}, "on_each_pair's_order": {"agree": 6, "disagree": 0}, "mean_difference": 20.3, "mean_absolute_difference_as_percent_of_the_mean_size": 28.0, "mean_absolute_difference_in_changes_between_members_as_percent_of_their_mean_size": 11.3}}}, {"quantity": "the barrier on the lowest free path found, in meV per formula unit", "methods_and_checks": ["DFT, from structures that the learned potential PET-MAD proposed. Each semilocal functional has its own relaxations, and any other method is a single point on those of r²SCAN+rVV10. A barrier is its top over the starting state, so it leaves out the larger climb from any lower structure on the way. On a free path the rows of atoms needn't reverse in step, so its barrier depends on the cell's size. The main method is r²SCAN+rVV10. The other methods have only the saddle that is highest in the main one. Barriers have no measured values. The nearest checks against measurements follow, for r²SCAN+rVV10. The steepest slope of a uniform reversal's energy against its polarisation, in stress-free cells, against alloy films' coercive fields: 4.0 times as large on 9 values (mark 50%). This missed our marks. In clamped AlScN it's 6 times. Films switch by nuclei and moving walls. That slope's relative changes, against those of coercive fields: the changes are 39% off; 12 of 14 go the right way. This met our marks."], "members": [{"member": "n = 0 (Zn48O48)", "r²SCAN+rVV10": 66.9, "r²SCAN": 61.9, "PBEsol": 59.8, "LDA": 67.2, "HSE06": 55.7}, {"member": "n = 2 (Zn44Na2Y2O48)", "r²SCAN+rVV10": 59.0, "r²SCAN": 54.5, "PBEsol": 52.7, "LDA": 59.5, "HSE06": 49.6}, {"member": "n = 4 (Zn40Na4Y4O48)", "r²SCAN+rVV10": 42.7, "r²SCAN": 42.5, "PBEsol": 43.4, "LDA": 45.7, "HSE06": 43.3}, {"member": "n = 8 (Zn32Na8Y8O48)", "r²SCAN+rVV10": 21.3, "r²SCAN": 21.1, "PBEsol": 20.3, "LDA": 22.2, "HSE06": 20.7}, {"member": "n = 12 (Zn24Na12Y12O48)", "note": "No value, as the wurtzite phase stayed polar, but distorted past our own limit of 0.40 Å rms."}], "agreement": {"margin": 2.0, "all methods": {"on_each_member's_sign": {"agree": 4, "disagree": 0}, "on_each_pair's_order": {"agree": 6, "disagree": 0}}, "r²SCAN against r²SCAN+rVV10": {"on_each_member's_sign": {"agree": 4, "disagree": 0}, "on_each_pair's_order": {"agree": 6, "disagree": 0}, "mean_difference": -2.48, "mean_absolute_difference_as_percent_of_the_mean_size": 5.2, "mean_absolute_difference_in_changes_between_members_as_percent_of_their_mean_size": 12.2}, "PBEsol against r²SCAN+rVV10": {"on_each_member's_sign": {"agree": 4, "disagree": 0}, "on_each_pair's_order": {"agree": 6, "disagree": 0}, "mean_difference": -3.43, "mean_absolute_difference_as_percent_of_the_mean_size": 8.0, "mean_absolute_difference_in_changes_between_members_as_percent_of_their_mean_size": 18.7}, "LDA against r²SCAN+rVV10": {"on_each_member's_sign": {"agree": 4, "disagree": 0}, "on_each_pair's_order": {"agree": 6, "disagree": 0}, "mean_difference": 1.17, "mean_absolute_difference_as_percent_of_the_mean_size": 2.5, "mean_absolute_difference_in_changes_between_members_as_percent_of_their_mean_size": 5.6}, "HSE06 against r²SCAN+rVV10": {"on_each_member's_sign": {"agree": 4, "disagree": 0}, "on_each_pair's_order": {"agree": 6, "disagree": 0}, "mean_difference": -5.15, "mean_absolute_difference_as_percent_of_the_mean_size": 11.5, "mean_absolute_difference_in_changes_between_members_as_percent_of_their_mean_size": 28.9}}}, {"quantity": "the polarisation that reverses by the layered hexagonal structure, in μC/cm²", "methods_and_checks": ["DFT, from structures that the learned potential PET-MAD proposed. Each semilocal functional has its own relaxations, and any other method is a single point on those of r²SCAN+rVV10. The nearest checks against measurements follow, for r²SCAN+rVV10. The polarisation, against the remanent one of AlScN, AlBN, AlYN, AlGdN, GaScN and ZnMgO films: 7% off on 15 values (mark 10%); the changes are 37% off; 6 of 6 go the right way. This met our marks."], "members": [{"member": "n = 0 (Zn48O48)", "r²SCAN+rVV10": 85.4, "r²SCAN": 84.9, "PBEsol": 85.6, "LDA": 88.3}, {"member": "n = 2 (Zn44Na2Y2O48)", "r²SCAN+rVV10": 80.0, "r²SCAN": 79.7, "PBEsol": 80.9, "LDA": 83.0}, {"member": "n = 4 (Zn40Na4Y4O48)", "r²SCAN+rVV10": 72.7, "r²SCAN": 72.6, "PBEsol": 73.7, "LDA": 75.8}, {"member": "n = 8 (Zn32Na8Y8O48)", "r²SCAN+rVV10": 64.1, "r²SCAN": 64.6, "PBEsol": 65.4, "LDA": 66.9}, {"member": "n = 12 (Zn24Na12Y12O48)", "note": "No value, as the wurtzite phase stayed polar, but distorted past our own limit of 0.40 Å rms."}], "agreement": {"margin": 0.3, "all methods": {"on_each_member's_sign": {"agree": 4, "disagree": 0}, "on_each_pair's_order": {"agree": 6, "disagree": 0}}, "r²SCAN against r²SCAN+rVV10": {"on_each_member's_sign": {"agree": 4, "disagree": 0}, "on_each_pair's_order": {"agree": 6, "disagree": 0}, "mean_difference": -0.1, "mean_absolute_difference_as_percent_of_the_mean_size": 0.5, "mean_absolute_difference_in_changes_between_members_as_percent_of_their_mean_size": 4.5}, "PBEsol against r²SCAN+rVV10": {"on_each_member's_sign": {"agree": 4, "disagree": 0}, "on_each_pair's_order": {"agree": 6, "disagree": 0}, "mean_difference": 0.85, "mean_absolute_difference_as_percent_of_the_mean_size": 1.1, "mean_absolute_difference_in_changes_between_members_as_percent_of_their_mean_size": 4.8}, "LDA against r²SCAN+rVV10": {"on_each_member's_sign": {"agree": 4, "disagree": 0}, "on_each_pair's_order": {"agree": 6, "disagree": 0}, "mean_difference": 2.95, "mean_absolute_difference_as_percent_of_the_mean_size": 3.9, "mean_absolute_difference_in_changes_between_members_as_percent_of_their_mean_size": 1.4}}}]}